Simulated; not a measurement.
{"series": "A free film of θ (C2/m) Al2O3 with (001) faces, 6 layers of cations thick, in a 2×1 cell, at its crystal's own lattice, with n × (NH3 taken up) on each face of the cell", "what_changes": "the number n", "about": "These values are gathered from the members' own records, and the series may have further members that aren't given here. A pair of members is compared in the methods that have both. The methods disagree on it if two put it in opposite orders, each by more than any stated margin, and it's otherwise too close to tell if one is within that margin. Signs are counted likewise. A percentage is null where the mean size is within the margin. Agreement between methods doesn't show that they're right.", "quantities": [{"quantity": "the mean surface energy of its two faces, against free NH3 at 0 K, in J/m²", "methods_and_checks": ["Single points, in VASP unless another code is named, on r²SCAN+rVV10 structures that the learned potential PET-MAD searched, at 0 K with static nuclei. One-shot HSE06 is HSE06's energy and levels on r²SCAN+rVV10's orbitals, without self-consistency. r²SCAN+rVV10's adsorption energies of water, with no vibrations, against 10 heats measured on oxides' powders: 39% off on average (our mark is 25%), and 10 are too large in size; the changes between them are 59% off (mark 50%), and 26 of 33 go the right way. This missed our marks. r²SCAN+rVV10's adsorption energies of water and ammonia, with no vibrations, against 6 from thermal desorption off single faces of TiO2 and MgO: 24% off on average (our mark is 25%), and 5 are too large in size; the changes between them are 40% off (mark 50%), and 6 of 6 go the right way. This met our marks. r²SCAN+rVV10's surface energies with water, against 7 measured on powders: 62% off on average (our mark is 25%), and 0 are too large in size; the changes between them are 92% off (mark 50%), and 13 of 17 go the right way. This missed our marks. A search with twice the effort, from another seed, found a lower form, by over 0.02 J/m², in 3 of 34 films with an ending or moved ions that keep their phase. The largest gain was 0.09 J/m², or 8% of their mean surface energy. The records give the forms so found, but a film with no such start may have missed as much."], "members": [{"member": "n = 1", "note": "It lies on another cut of the crystal than the one that breaks the fewest bonds, on which it ended higher or left its phase. Like films may lie on either cut, and a difference between them can be mainly due to that.", "r²SCAN+rVV10": 0.996, "r²SCAN": 0.86, "PBEsol": 0.754, "LDA": 0.724, "one-shot HSE06": 0.781}, {"member": "n = 2", "note": "It lies on another cut of the crystal than the one that breaks the fewest bonds, on which it ended higher or left its phase. Like films may lie on either cut, and a difference between them can be mainly due to that.", "r²SCAN+rVV10": 0.506, "r²SCAN": 0.456, "PBEsol": 0.387, "LDA": 0.209, "one-shot HSE06": 0.468}], "agreement": {"margin": 0.02, "all methods": {"on_each_member's_sign": {"agree": 2, "disagree": 0}, "on_each_pair's_order": {"agree": 1, "disagree": 0}}, "r²SCAN against r²SCAN+rVV10": {"on_each_member's_sign": {"agree": 2, "disagree": 0}, "on_each_pair's_order": {"agree": 1, "disagree": 0}, "mean_difference": -0.093, "mean_absolute_difference_as_percent_of_the_mean_size": 12.4, "mean_absolute_difference_in_changes_between_members_as_percent_of_their_mean_size": 17.6}, "PBEsol against r²SCAN+rVV10": {"on_each_member's_sign": {"agree": 2, "disagree": 0}, "on_each_pair's_order": {"agree": 1, "disagree": 0}, "mean_difference": -0.18, "mean_absolute_difference_as_percent_of_the_mean_size": 24.0, "mean_absolute_difference_in_changes_between_members_as_percent_of_their_mean_size": 25.1}, "LDA against r²SCAN+rVV10": {"on_each_member's_sign": {"agree": 2, "disagree": 0}, "on_each_pair's_order": {"agree": 1, "disagree": 0}, "mean_difference": -0.285, "mean_absolute_difference_as_percent_of_the_mean_size": 37.9, "mean_absolute_difference_in_changes_between_members_as_percent_of_their_mean_size": 5.1}, "one-shot HSE06 against r²SCAN+rVV10": {"on_each_member's_sign": {"agree": 2, "disagree": 0}, "on_each_pair's_order": {"agree": 1, "disagree": 0}, "mean_difference": -0.126, "mean_absolute_difference_as_percent_of_the_mean_size": 16.8, "mean_absolute_difference_in_changes_between_members_as_percent_of_their_mean_size": 36.1}}}, {"quantity": "the film's energy over the compound's usual crystal, against free NH3 at 0 K, in meV per cation", "methods_and_checks": ["Single points, in VASP unless another code is named, on r²SCAN+rVV10 structures that the learned potential PET-MAD searched, at 0 K with static nuclei. One-shot HSE06 is HSE06's energy and levels on r²SCAN+rVV10's orbitals, without self-consistency. r²SCAN+rVV10's adsorption energies of water, with no vibrations, against 10 heats measured on oxides' powders: 39% off on average (our mark is 25%), and 10 are too large in size; the changes between them are 59% off (mark 50%), and 26 of 33 go the right way. This missed our marks. r²SCAN+rVV10's adsorption energies of water and ammonia, with no vibrations, against 6 from thermal desorption off single faces of TiO2 and MgO: 24% off on average (our mark is 25%), and 5 are too large in size; the changes between them are 40% off (mark 50%), and 6 of 6 go the right way. This met our marks. r²SCAN+rVV10's surface energies with water, against 7 measured on powders: 62% off on average (our mark is 25%), and 0 are too large in size; the changes between them are 92% off (mark 50%), and 13 of 17 go the right way. This missed our marks. A search with twice the effort, from another seed, found a lower form, by over 0.02 J/m², in 3 of 34 films with an ending or moved ions that keep their phase. The largest gain was 0.09 J/m², or 8% of their mean surface energy. The records give the forms so found, but a film with no such start may have missed as much."], "members": [{"member": "n = 1", "note": "It lies on another cut of the crystal than the one that breaks the fewest bonds, on which it ended higher or left its phase. Like films may lie on either cut, and a difference between them can be mainly due to that.", "r²SCAN+rVV10": 254.0, "r²SCAN": 207.4, "PBEsol": 228.8, "LDA": 256.5, "one-shot HSE06": 183.9}, {"member": "n = 2", "note": "It lies on another cut of the crystal than the one that breaks the fewest bonds, on which it ended higher or left its phase. Like films may lie on either cut, and a difference between them can be mainly due to that.", "r²SCAN+rVV10": 166.9, "r²SCAN": 135.7, "PBEsol": 163.4, "LDA": 164.9, "one-shot HSE06": 128.3}], "agreement": {"margin": 3.0, "all methods": {"on_each_member's_sign": {"agree": 2, "disagree": 0}, "on_each_pair's_order": {"agree": 1, "disagree": 0}}, "r²SCAN against r²SCAN+rVV10": {"on_each_member's_sign": {"agree": 2, "disagree": 0}, "on_each_pair's_order": {"agree": 1, "disagree": 0}, "mean_difference": -38.9, "mean_absolute_difference_as_percent_of_the_mean_size": 18.5, "mean_absolute_difference_in_changes_between_members_as_percent_of_their_mean_size": 17.7}, "PBEsol against r²SCAN+rVV10": {"on_each_member's_sign": {"agree": 2, "disagree": 0}, "on_each_pair's_order": {"agree": 1, "disagree": 0}, "mean_difference": -14.3, "mean_absolute_difference_as_percent_of_the_mean_size": 6.8, "mean_absolute_difference_in_changes_between_members_as_percent_of_their_mean_size": 24.9}, "LDA against r²SCAN+rVV10": {"on_each_member's_sign": {"agree": 2, "disagree": 0}, "on_each_pair's_order": {"agree": 1, "disagree": 0}, "mean_difference": 0.25, "mean_absolute_difference_as_percent_of_the_mean_size": 1.1, "mean_absolute_difference_in_changes_between_members_as_percent_of_their_mean_size": 5.2}, "one-shot HSE06 against r²SCAN+rVV10": {"on_each_member's_sign": {"agree": 2, "disagree": 0}, "on_each_pair's_order": {"agree": 1, "disagree": 0}, "mean_difference": -54.3, "mean_absolute_difference_as_percent_of_the_mean_size": 25.8, "mean_absolute_difference_in_changes_between_members_as_percent_of_their_mean_size": 36.2}}}, {"quantity": "the film's gap, in eV", "methods_and_checks": ["Single points, in VASP unless another code is named, on r²SCAN+rVV10 structures that the learned potential PET-MAD searched, at 0 K with static nuclei. One-shot HSE06 is HSE06's energy and levels on r²SCAN+rVV10's orbitals, without self-consistency. The crystals' ionisation energies in HSE06, one-shot or self-consistent, against 9 from photoemission on oxides and GaN: 7% off on average (our mark is 10%), and 3 are too large in size; the changes between them are 71% off (mark 50%), and 24 of 27 go the right way. This missed our marks. A search with twice the effort, from another seed, found a lower form, by over 0.02 J/m², in 3 of 34 films with an ending or moved ions that keep their phase. The largest gain was 0.09 J/m², or 8% of their mean surface energy. The records give the forms so found, but a film with no such start may have missed as much. With hydrogen on the faces, the levels depend on which of several nearly tied arrangements is lowest. In 33 of our first 94 watered films with several forms, those within 0.1 eV of each other differed by over 0.5 eV in the vacuum's step, and by up to 1.9 eV, or 30% of an ionisation energy. One-shot gaps are wider than self-consistent ones by 10% in TiO2, 32% in CeO2, and within 5% of them in our other compounds that had both."], "members": [{"member": "n = 1", "note": "It lies on another cut of the crystal than the one that breaks the fewest bonds, on which it ended higher or left its phase. Like films may lie on either cut, and a difference between them can be mainly due to that.", "r²SCAN+rVV10": 4.68, "one-shot HSE06": 5.67}, {"member": "n = 2", "note": "It lies on another cut of the crystal than the one that breaks the fewest bonds, on which it ended higher or left its phase. Like films may lie on either cut, and a difference between them can be mainly due to that.", "r²SCAN+rVV10": 3.55, "one-shot HSE06": 4.28}], "agreement": {"margin": 0.05, "one-shot HSE06 against r²SCAN+rVV10": {"on_each_member's_sign": {"agree": 2, "disagree": 0}, "on_each_pair's_order": {"agree": 1, "disagree": 0}, "mean_difference": 0.86, "mean_absolute_difference_as_percent_of_the_mean_size": 20.9, "mean_absolute_difference_in_changes_between_members_as_percent_of_their_mean_size": 23.0}}}, {"quantity": "the crystal's ionisation energy through the film's faces, as their mean, in eV", "methods_and_checks": ["Single points, in VASP unless another code is named, on r²SCAN+rVV10 structures that the learned potential PET-MAD searched, at 0 K with static nuclei. One-shot HSE06 is HSE06's energy and levels on r²SCAN+rVV10's orbitals, without self-consistency. The crystals' ionisation energies in HSE06, one-shot or self-consistent, against 9 from photoemission on oxides and GaN: 7% off on average (our mark is 10%), and 3 are too large in size; the changes between them are 71% off (mark 50%), and 24 of 27 go the right way. This missed our marks. A search with twice the effort, from another seed, found a lower form, by over 0.02 J/m², in 3 of 34 films with an ending or moved ions that keep their phase. The largest gain was 0.09 J/m², or 8% of their mean surface energy. The records give the forms so found, but a film with no such start may have missed as much. With hydrogen on the faces, the levels depend on which of several nearly tied arrangements is lowest. In 33 of our first 94 watered films with several forms, those within 0.1 eV of each other differed by over 0.5 eV in the vacuum's step, and by up to 1.9 eV, or 30% of an ionisation energy. One-shot gaps are wider than self-consistent ones by 10% in TiO2, 32% in CeO2, and within 5% of them in our other compounds that had both."], "members": [{"member": "n = 1", "note": "It lies on another cut of the crystal than the one that breaks the fewest bonds, on which it ended higher or left its phase. Like films may lie on either cut, and a difference between them can be mainly due to that.", "r²SCAN+rVV10": 6.7, "one-shot HSE06": 7.55}, {"member": "n = 2", "note": "It lies on another cut of the crystal than the one that breaks the fewest bonds, on which it ended higher or left its phase. Like films may lie on either cut, and a difference between them can be mainly due to that.", "r²SCAN+rVV10": 5.31, "one-shot HSE06": 6.15}], "agreement": {"margin": 0.05, "one-shot HSE06 against r²SCAN+rVV10": {"on_each_member's_sign": {"agree": 2, "disagree": 0}, "on_each_pair's_order": {"agree": 1, "disagree": 0}, "mean_difference": 0.845, "mean_absolute_difference_as_percent_of_the_mean_size": 14.1, "mean_absolute_difference_in_changes_between_members_as_percent_of_their_mean_size": 0.7}}}, {"quantity": "the energy of the change from the bare film, against free NH3 at 0 K, in eV for each (NH3 taken up)", "methods_and_checks": ["Single points, in VASP unless another code is named, on r²SCAN+rVV10 structures that the learned potential PET-MAD searched, at 0 K with static nuclei. One-shot HSE06 is HSE06's energy and levels on r²SCAN+rVV10's orbitals, without self-consistency. r²SCAN+rVV10's adsorption energies of water, with no vibrations, against 10 heats measured on oxides' powders: 39% off on average (our mark is 25%), and 10 are too large in size; the changes between them are 59% off (mark 50%), and 26 of 33 go the right way. This missed our marks. r²SCAN+rVV10's adsorption energies of water and ammonia, with no vibrations, against 6 from thermal desorption off single faces of TiO2 and MgO: 24% off on average (our mark is 25%), and 5 are too large in size; the changes between them are 40% off (mark 50%), and 6 of 6 go the right way. This met our marks. r²SCAN+rVV10's surface energies with water, against 7 measured on powders: 62% off on average (our mark is 25%), and 0 are too large in size; the changes between them are 92% off (mark 50%), and 13 of 17 go the right way. This missed our marks. A search with twice the effort, from another seed, found a lower form, by over 0.02 J/m², in 3 of 34 films with an ending or moved ions that keep their phase. The largest gain was 0.09 J/m², or 8% of their mean surface energy. The records give the forms so found, but a film with no such start may have missed as much."], "members": [{"member": "n = 1", "note": "It lies on another cut of the crystal than the one that breaks the fewest bonds, on which it ended higher or left its phase. Like films may lie on either cut, and a difference between them can be mainly due to that.", "r²SCAN+rVV10": -2.066, "r²SCAN": -1.896, "PBEsol": -2.038, "LDA": -2.521, "one-shot HSE06": -1.758}, {"member": "n = 2", "note": "It lies on another cut of the crystal than the one that breaks the fewest bonds, on which it ended higher or left its phase. Like films may lie on either cut, and a difference between them can be mainly due to that.", "r²SCAN+rVV10": -1.555, "r²SCAN": -1.378, "PBEsol": -1.411, "LDA": -1.81, "one-shot HSE06": -1.213}], "agreement": {"margin": 0.03, "all methods": {"on_each_member's_sign": {"agree": 2, "disagree": 0}, "on_each_pair's_order": {"agree": 1, "disagree": 0}}, "r²SCAN against r²SCAN+rVV10": {"on_each_member's_sign": {"agree": 2, "disagree": 0}, "on_each_pair's_order": {"agree": 1, "disagree": 0}, "mean_difference": 0.173, "mean_absolute_difference_as_percent_of_the_mean_size": 9.6, "mean_absolute_difference_in_changes_between_members_as_percent_of_their_mean_size": 1.4}, "PBEsol against r²SCAN+rVV10": {"on_each_member's_sign": {"agree": 2, "disagree": 0}, "on_each_pair's_order": {"agree": 1, "disagree": 0}, "mean_difference": 0.086, "mean_absolute_difference_as_percent_of_the_mean_size": 4.8, "mean_absolute_difference_in_changes_between_members_as_percent_of_their_mean_size": 22.7}, "LDA against r²SCAN+rVV10": {"on_each_member's_sign": {"agree": 2, "disagree": 0}, "on_each_pair's_order": {"agree": 1, "disagree": 0}, "mean_difference": -0.355, "mean_absolute_difference_as_percent_of_the_mean_size": 19.6, "mean_absolute_difference_in_changes_between_members_as_percent_of_their_mean_size": 39.1}, "one-shot HSE06 against r²SCAN+rVV10": {"on_each_member's_sign": {"agree": 2, "disagree": 0}, "on_each_pair's_order": {"agree": 1, "disagree": 0}, "mean_difference": 0.325, "mean_absolute_difference_as_percent_of_the_mean_size": 18.0, "mean_absolute_difference_in_changes_between_members_as_percent_of_their_mean_size": 6.7}}}, {"quantity": "the mean surface stress, in N/m", "methods_and_checks": ["Single points, in VASP unless another code is named, on r²SCAN+rVV10 structures that the learned potential PET-MAD searched, at 0 K with static nuclei. One-shot HSE06 is HSE06's energy and levels on r²SCAN+rVV10's orbitals, without self-consistency. It hasn't been checked against measurements. A search with twice the effort, from another seed, found a lower form, by over 0.02 J/m², in 3 of 34 films with an ending or moved ions that keep their phase. The largest gain was 0.09 J/m², or 8% of their mean surface energy. The records give the forms so found, but a film with no such start may have missed as much."], "members": [{"member": "n = 1", "note": "It lies on another cut of the crystal than the one that breaks the fewest bonds, on which it ended higher or left its phase. Like films may lie on either cut, and a difference between them can be mainly due to that.", "r²SCAN+rVV10": -2.48}, {"member": "n = 2", "note": "It lies on another cut of the crystal than the one that breaks the fewest bonds, on which it ended higher or left its phase. Like films may lie on either cut, and a difference between them can be mainly due to that.", "r²SCAN+rVV10": -2.18}]}]}